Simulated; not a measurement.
{"formula": "In5As3S3", "space_group": "Pmm2", "property": "second-order optical susceptibility", "method": {"name": "r²SCAN perturbation theory to third order, for the electrons at low frequency with the ions held, on the structure from r²SCAN+rVV10", "program": "The DFT code, with our own scripts for the figures over directions", "known_error": "The error of these figures isn't known, since our tests against measurement counted no such run."}, "notes": ["The response has local fields but no excitons, and keeps r²SCAN's own gap, which is about 0.7 eV on its k-mesh, though a mesh can miss the band edges.", "A direction in square brackets is a lattice vector's."], "caution": "Some of these results are doubtful; see the notes after them.", "values": {"powder_d_pm_per_V": null, "largest_d_with_pump_and_harmonic_polarised_alike_pm_per_V": null}, "structure": {"cell": {"a": 4.167, "b": 12.451, "c": 5.933}, "sites": [["In", "1a", 0, 0, 0], ["In", "2g", 0, 0.3485, 0.0274], ["In", "2h", 0.5, 0.1768, 0.5052], ["As", "1c", 0.5, 0, 0.2634], ["As", "2g", 0, 0.1779, 0.7669], ["S", "1b", 0, 0.5, 0.7775], ["S", "2h", 0.5, 0.3461, 0.2776]], "relaxed_in": "r²SCAN+rVV10", "starting_structure": "a calculated one, made by putting other elements into a structure from the Materials Project or the Crystallography Open Database and relaxing it with the learned potential PET-OMat"}, "ground_state": {"method": "r²SCAN+rVV10", "program": "dft", "energy_above_hull_meV_per_atom": 55, "magnetic_order": "none"}, "notes_on_the_results": {"notes": ["This run failed a check, so its figures are only in these notes, as calculated, and aren't given as values. In r²SCAN+rVV10 the least direct gap is only 0.64 eV, under our limit of 0.7 eV, below which a response of third order depends strongly on the gap, and may not be converged.", "d = χ⁽²⁾/2 in pm/V, with x, y and z along a, b and c: d₃₁ = +59.9, d₃₂ = −44.5, d₃₃ = −1.08, and symmetry gives the rest.", "Kurtz and Perry's root mean square over orientations, as for a powder, is 44.7 pm/V. With the pump and its harmonic polarised alike, d reaches 69.0 pm/V, along [201].", "The electrons' refractive index at low frequency is 2.952 for light polarised along a, 2.769 along b and 2.833 along c. Miller's ratio, the powder's d over the cube of the mean susceptibility of 7.14, is 0.123 pm/V. The run bounds its own numerical error at 0.18 pm/V in an entry of d.", "The remaining notes are on the crystal's structure and ground state.", "At its size, the gap in r²SCAN+rVV10 is typically 20 to 40% too narrow, by our tests, and can be under half the real one."]}, "run_times": {"this_property": ["r²SCAN DFPT Raman tensors and χ⁽²⁾ with their ground state (11 atoms, 48 k-points, 364-point k-mesh for the density and further k-points of its own for the field's response): 10 min on 16 vCPUs (AMD EPYC)."]}}